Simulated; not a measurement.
{"formula": "Lu(SeO3)Cl", "space_group": "Pnma", "property": "infrared spectrum", "method": {"name": "r²SCAN, from the harmonic vibrations at Γ and the Born charges", "program": "dft", "known_error": "In our tests of r²SCAN on 200 measured infrared and Raman lines of 41 crystals, half of the frequencies were within 1.6% and nine in ten within 7%, soft ones worst, but no intensity was compared with a measurement."}, "notes": ["By symmetry, the optical modes are 11Ag + 7B1g + 11B2g + 7B3g, seen in Raman spectra alone; 10B1u + 6B2u + 10B3u, seen in infrared spectra alone; and 7Au, seen in neither.", "Only a few kinds of bond are examined in naming a mode's motion, so it may also stretch others.", "The lines are at their harmonic, transverse frequencies. Stability away from Γ wasn't calculated. Intensities are areas, averaged over directions and for a mole of the formula as it's written. A relative one has the largest as 100, and is null where symmetry forbids the line. Brackets give the direction of the field that is absorbed. Only the main shares of the kinetic energy are given.", "The remaining notes are on the crystal's structure and ground state.", "The gap in r²SCAN is typically 20 to 30% too narrow, by our tests."], "structure": {"cell": {"a": 7.217, "b": 6.826, "c": 8.655}, "sites": [["Lu", "4c", 0.1006, 0.25, 0.0395], ["Se", "4c", 0.2103, 0.25, 0.6345], ["Cl", "4c", 0.4314, 0.25, 0.1863], ["O", "4c", 0.2514, 0.25, 0.8247], ["O", "8d", 0.139, 0.5716, 0.0696]], "relaxed_in": "r²SCAN", "starting_structure": "a calculated one from the Materials Project"}, "values": {"infrared_active_lines": 26, "strongest_line_cm-1": 655, "its_intensity_km_per_mol": 979, "total_intensity_km_per_mol": 3408, "highest_polar_longitudinal_frequency_cm-1": 908, "lines": [{"frequency_cm-1": 45, "symmetry": "Au", "relative_intensity": null, "raman_active": false, "kinetic_energy": "Lu 49%, Se 35%"}, {"frequency_cm-1": 63, "symmetry": "B2g", "relative_intensity": null, "raman_active": true, "kinetic_energy": "Lu 49%, Se 22%, Cl 17%"}, {"frequency_cm-1": 67, "symmetry": "B1u (∥ c)", "relative_intensity": 0, "raman_active": false, "kinetic_energy": "Lu 58%, Se 18%, O 17%"}, {"frequency_cm-1": 68, "symmetry": "Ag", "relative_intensity": null, "raman_active": true, "kinetic_energy": "Se 49%, Lu 24%, O 23%", "motion": "shifts SeO₃ groups"}, {"frequency_cm-1": 71, "symmetry": "B2u (∥ b)", "relative_intensity": 0, "raman_active": false, "kinetic_energy": "O 64%, Cl 35%", "motion": "turns SeO₃ groups"}, {"frequency_cm-1": 79, "symmetry": "Au", "relative_intensity": null, "raman_active": false, "kinetic_energy": "Cl 82%"}, {"frequency_cm-1": 82, "symmetry": "B3g", "relative_intensity": null, "raman_active": true, "kinetic_energy": "Cl 80%"}, {"frequency_cm-1": 86, "symmetry": "B1g", "relative_intensity": null, "raman_active": true, "kinetic_energy": "Cl 66%, Lu 16%"}, {"frequency_cm-1": 86, "symmetry": "Ag", "relative_intensity": null, "raman_active": true, "kinetic_energy": "Lu 74%"}, {"frequency_cm-1": 88, "symmetry": "B3u (∥ a)", "relative_intensity": 3, "raman_active": false, "kinetic_energy": "Se 37%, Lu 29%, Cl 22%"}, {"frequency_cm-1": 96, "symmetry": "B3g", "relative_intensity": null, "raman_active": true, "kinetic_energy": "Lu 36%, Se 32%, O 28%"}, {"frequency_cm-1": 103, "symmetry": "B1g", "relative_intensity": null, "raman_active": true, "kinetic_energy": "Se 33%, Cl 32%, Lu 23%"}, {"frequency_cm-1": 104, "symmetry": "B2u (∥ b)", "relative_intensity": 6, "raman_active": false, "kinetic_energy": "Cl 50%, O 36%"}, {"frequency_cm-1": 104, "symmetry": "Ag", "relative_intensity": null, "raman_active": true, "kinetic_energy": "Cl 76%"}, {"frequency_cm-1": 107, "symmetry": "B2g", "relative_intensity": null, "raman_active": true, "kinetic_energy": "Lu 61%, O 17%"}, {"frequency_cm-1": 108, "symmetry": "B3u (∥ a)", "relative_intensity": 0, "raman_active": false, "kinetic_energy": "Cl 64%, Se 22%"}, {"frequency_cm-1": 112, "symmetry": "B1u (∥ c)", "relative_intensity": 0, "raman_active": false, "kinetic_energy": "O 37%, Se 35%, Lu 20%"}, {"frequency_cm-1": 113, "symmetry": "B2g", "relative_intensity": null, "raman_active": true, "kinetic_energy": "Lu 35%, Se 34%, O 26%"}, {"frequency_cm-1": 124, "symmetry": "B3g", "relative_intensity": null, "raman_active": true, "kinetic_energy": "O 75%", "motion": "turns SeO₃ groups"}, {"frequency_cm-1": 143, "symmetry": "B1g", "relative_intensity": null, "raman_active": true, "kinetic_energy": "O 93%", "motion": "turns SeO₃ groups"}, {"frequency_cm-1": 144, "symmetry": "Ag", "relative_intensity": null, "raman_active": true, "kinetic_energy": "Lu 78%"}, {"frequency_cm-1": 144, "symmetry": "B1u (∥ c)", "relative_intensity": 1, "raman_active": false, "kinetic_energy": "Cl 79%"}, {"frequency_cm-1": 145, "symmetry": "Au", "relative_intensity": null, "raman_active": false, "kinetic_energy": "O 34%, Se 30%, Lu 27%"}, {"frequency_cm-1": 146, "symmetry": "B2g", "relative_intensity": null, "raman_active": true, "kinetic_energy": "Cl 69%, Lu 20%"}, {"frequency_cm-1": 150, "symmetry": "B3u (∥ a)", "relative_intensity": 0, "raman_active": false, "kinetic_energy": "Lu 78%"}, {"frequency_cm-1": 159, "symmetry": "B2u (∥ b)", "relative_intensity": 5, "raman_active": false, "kinetic_energy": "Se 42%, Lu 37%, O 19%"}, {"frequency_cm-1": 182, "symmetry": "B2g", "relative_intensity": null, "raman_active": true, "kinetic_energy": "O 55%, Se 23%, Lu 22%"}, {"frequency_cm-1": 184, "symmetry": "B1g", "relative_intensity": null, "raman_active": true, "kinetic_energy": "Lu 56%, Se 24%, O 20%"}, {"frequency_cm-1": 191, "symmetry": "Au", "relative_intensity": null, "raman_active": false, "kinetic_energy": "O 87%", "motion": "turns SeO₃ groups"}, {"frequency_cm-1": 192, "symmetry": "B3g", "relative_intensity": null, "raman_active": true, "kinetic_energy": "Lu 57%, Se 25%, O 17%"}, {"frequency_cm-1": 201, "symmetry": "B3u (∥ a)", "relative_intensity": 11, "raman_active": false, "kinetic_energy": "Se 32%, Lu 31%, O 22%"}, {"frequency_cm-1": 205, "symmetry": "Ag", "relative_intensity": null, "raman_active": true, "kinetic_energy": "Se 43%, O 33%, Cl 24%"}, {"frequency_cm-1": 213, "symmetry": "B1u (∥ c)", "relative_intensity": 11, "raman_active": false, "kinetic_energy": "Lu 31%, Se 30%, Cl 25%"}, {"frequency_cm-1": 216, "symmetry": "B1u (∥ c)", "relative_intensity": 21, "raman_active": false, "kinetic_energy": "O 57%, Lu 31%"}, {"frequency_cm-1": 231, "symmetry": "B3u (∥ a)", "relative_intensity": 1, "raman_active": false, "kinetic_energy": "Cl 71%, Se 17%"}, {"frequency_cm-1": 234, "symmetry": "Ag", "relative_intensity": null, "raman_active": true, "kinetic_energy": "Cl 70%, Se 19%"}, {"frequency_cm-1": 243, "symmetry": "B2g", "relative_intensity": null, "raman_active": true, "kinetic_energy": "Se 49%, O 40%", "motion": "shifts SeO₃ groups"}, {"frequency_cm-1": 243, "symmetry": "Ag", "relative_intensity": null, "raman_active": true, "kinetic_energy": "O 80%"}, {"frequency_cm-1": 247, "symmetry": "B2g", "relative_intensity": null, "raman_active": true, "kinetic_energy": "Cl 94%"}, {"frequency_cm-1": 253, "symmetry": "B3u (∥ a)", "relative_intensity": 4, "raman_active": false, "kinetic_energy": "O 86%", "motion": "turns SeO₃ groups"}, {"frequency_cm-1": 258, "symmetry": "B1u (∥ c)", "relative_intensity": 0, "raman_active": false, "kinetic_energy": "Cl 58%, Se 23%, O 17%"}, {"frequency_cm-1": 286, "symmetry": "Au", "relative_intensity": null, "raman_active": false, "kinetic_energy": "O 79%", "motion": "stretches Lu–O"}, {"frequency_cm-1": 302, "symmetry": "B3g", "relative_intensity": null, "raman_active": true, "kinetic_energy": "O 90%"}, {"frequency_cm-1": 304, "symmetry": "B1g", "relative_intensity": null, "raman_active": true, "kinetic_energy": "O 88%"}, {"frequency_cm-1": 313, "symmetry": "B2u (∥ b)", "relative_intensity": 9, "raman_active": false, "kinetic_energy": "O 90%", "motion": "turns SeO₃ groups"}, {"frequency_cm-1": 337, "symmetry": "Au", "relative_intensity": null, "raman_active": false, "kinetic_energy": "O 96%", "motion": "stretches Lu–O"}, {"frequency_cm-1": 342, "symmetry": "B2u (∥ b)", "relative_intensity": 7, "raman_active": false, "kinetic_energy": "O 92%", "motion": "bends SeO₃ groups"}, {"frequency_cm-1": 354, "symmetry": "B1g", "relative_intensity": null, "raman_active": true, "kinetic_energy": "O 92%", "motion": "stretches Lu–O"}, {"frequency_cm-1": 358, "symmetry": "B3g", "relative_intensity": null, "raman_active": true, "kinetic_energy": "O 93%", "motion": "stretches Lu–O"}, {"frequency_cm-1": 426, "symmetry": "Ag", "relative_intensity": null, "raman_active": true, "kinetic_energy": "O 74%, Se 24%", "motion": "bends SeO₃ groups"}, {"frequency_cm-1": 435, "symmetry": "B3u (∥ a)", "relative_intensity": 17, "raman_active": false, "kinetic_energy": "O 72%, Se 25%", "motion": "bends SeO₃ groups"}, {"frequency_cm-1": 444, "symmetry": "B1u (∥ c)", "relative_intensity": 1, "raman_active": false, "kinetic_energy": "O 81%, Se 17%", "motion": "bends SeO₃ groups"}, {"frequency_cm-1": 446, "symmetry": "B2g", "relative_intensity": null, "raman_active": true, "kinetic_energy": "O 82%, Se 16%", "motion": "bends SeO₃ groups"}, {"frequency_cm-1": 508, "symmetry": "Ag", "relative_intensity": null, "raman_active": true, "kinetic_energy": "O 87%", "motion": "bends SeO₃ groups"}, {"frequency_cm-1": 522, "symmetry": "B3u (∥ a)", "relative_intensity": 21, "raman_active": false, "kinetic_energy": "O 83%, Se 16%", "motion": "bends SeO₃ groups"}, {"frequency_cm-1": 527, "symmetry": "B2g", "relative_intensity": null, "raman_active": true, "kinetic_energy": "O 85%", "motion": "bends SeO₃ groups"}, {"frequency_cm-1": 535, "symmetry": "B1u (∥ c)", "relative_intensity": 7, "raman_active": false, "kinetic_energy": "O 82%, Se 16%", "motion": "bends SeO₃ groups"}, {"frequency_cm-1": 655, "symmetry": "B2u (∥ b)", "relative_intensity": 100, "raman_active": false, "kinetic_energy": "O 84%, Se 16%", "motion": "stretches Se–O antisymmetrically"}, {"frequency_cm-1": 656, "symmetry": "Au", "relative_intensity": null, "raman_active": false, "kinetic_energy": "O 85%, Se 15%", "motion": "stretches Se–O antisymmetrically"}, {"frequency_cm-1": 711, "symmetry": "B3g", "relative_intensity": null, "raman_active": true, "kinetic_energy": "O 88%", "motion": "stretches Se–O antisymmetrically"}, {"frequency_cm-1": 714, "symmetry": "B1g", "relative_intensity": null, "raman_active": true, "kinetic_energy": "O 88%", "motion": "stretches Se–O antisymmetrically"}, {"frequency_cm-1": 738, "symmetry": "B1u (∥ c)", "relative_intensity": 76, "raman_active": false, "kinetic_energy": "O 87%", "motion": "stretches Se–O antisymmetrically"}, {"frequency_cm-1": 769, "symmetry": "Ag", "relative_intensity": null, "raman_active": true, "kinetic_energy": "O 87%", "motion": "stretches Se–O antisymmetrically"}, {"frequency_cm-1": 788, "symmetry": "B3u (∥ a)", "relative_intensity": 16, "raman_active": false, "kinetic_energy": "O 89%", "motion": "stretches Se–O antisymmetrically"}, {"frequency_cm-1": 838, "symmetry": "B2g", "relative_intensity": null, "raman_active": true, "kinetic_energy": "O 89%", "motion": "stretches Se–O"}, {"frequency_cm-1": 861, "symmetry": "B3u (∥ a)", "relative_intensity": 1, "raman_active": false, "kinetic_energy": "O 91%", "motion": "stretches Se–O symmetrically"}, {"frequency_cm-1": 872, "symmetry": "B1u (∥ c)", "relative_intensity": 27, "raman_active": false, "kinetic_energy": "O 91%", "motion": "stretches Se–O symmetrically"}, {"frequency_cm-1": 877, "symmetry": "Ag", "relative_intensity": null, "raman_active": true, "kinetic_energy": "O 93%", "motion": "stretches Se–O symmetrically"}, {"frequency_cm-1": 878, "symmetry": "B2g", "relative_intensity": null, "raman_active": true, "kinetic_energy": "O 89%", "motion": "stretches Se–O"}]}, "ground_state": {"method": "r²SCAN", "program": "dft", "energy_above_hull_meV_per_atom": 0, "magnetic_order": "none"}, "notes_on_the_results": {"notes": ["The Born charges, as means over directions and each element's atoms, are 4.03 for Lu, 2.88 for Se, −1.26 for Cl and −1.88 for O. A line's dipole needn't follow from the mean Born charges, since their principal values run from 1.93 to 3.73 for Se, from −2.07 to −0.81 for Cl and from −3.72 to −0.80 for O."]}, "run_times": {"this_property": ["r²SCAN DFPT Γ-point phonons, permittivity and Born charges with their ground state (24 atoms, 24 k-points, further k-points of its own for the field's response): 88 s on 16 vCPUs (AMD EPYC)."]}}